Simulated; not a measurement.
{"formula": "Sr2TiO4", "space_group": "I4/mmm", "property": "the optical frequencies, with the atoms that move in each", "method": {"name": "lattice dynamics at Γ, starting from the crystal as relaxed in PBEsol", "program": "our DFT code", "run_in": "PBEsol", "as_run": ["Our DFT code calculated the vibrations at Γ by perturbation theory in PBEsol, for the relaxed crystal."], "in_general": "The harmonic frequencies at the zone centre of the primitive cell are calculated in the ground state's own method and magnetic order, for a metal or an insulator. They leave out the longitudinal shift, anharmonicity and the rest of the zone, so they can't show that a crystal is stable. Against 15 or more crystals' measurements, r²SCAN's and HSE06's highest frequency was typically 2 or 3% off, more if soft. Our DFT code gives the force constants, or VASP the forces on displaced atoms, from which our own scripts take them. The scripts impose the crystal's symmetry and the acoustic sum rule, and find the modes."}, "notes": ["Our DFT code calculated the vibrations at Γ by perturbation theory in PBEsol, for the relaxed crystal."], "structure": {"cell": {"a": 3.872, "c": 12.489}, "sites": [["Sr", "4e", 0, 0, 0.3549], ["Ti", "2a", 0, 0, 0], ["O", "4c", 0, 0.5, 0], ["O", "4e", 0, 0, 0.1586]], "relaxed_in": "PBEsol", "starting_structure": "a measured one from the Crystallography Open Database"}, "values": {"lowest_optical_vibration_at_Γ_in_cm⁻¹": 113, "highest_vibration_at_Γ_without_the_longitudinal_shift_in_cm⁻¹": 558}, "notes_on_the_results": {"notes": ["Optical vibrations at Γ in cm⁻¹, each with the element that has the largest share of its kinetic energy: 113 (×2, 99% Sr), 125 (×2, 78% O), 187 (×2, 82% Ti), 202 (100% Sr), 212 (40% O), 227 (×2, 98% O), 267 (×2, 99% O), 301 (100% O), 349 (55% Ti), 478 (93% O), 548 (×2, 100% O), 558 (100% O). In a polar crystal these are the transverse frequencies.", "Each element's frequency in cm⁻¹, if one of its atoms moved in every primitive cell, all in step, with the other atoms held, as a root mean square over sites and directions: Sr 134, Ti 224 and O 360. That leaves out the forces between an atom and its own copies, the nearest 3.9 Å away, so an atom that moved alone could be far faster. The root mean square of all the frequencies at Γ, with the three acoustic ones as zero, is 294 cm⁻¹."]}, "run_times": {"this_calculation": ["Our DFT code, PBEsol DFPT Γ-point phonons with their ground state (7 atoms, 147 k-points): 68 s on 4 vCPUs (Intel Xeon)."]}}